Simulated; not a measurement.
{"formula": "MoFe", "space_group": "R-3m", "property": "Bader charges", "method": {"name": "r²SCAN, with Bader's analysis of the density", "program": "our DFT code", "known_error": "In our tests on over 100 crystals, our DFT code's and VASP's mean charges of an element differed by 0.01 e in the median, and by about 0.3 e at most, in perchlorates, where our DFT code's match a calculation with all the electrons."}, "notes": ["Sites are numbered by element in the order of the structure's list, and are given only where an element's atoms differ by 0.05 e or more.", "A Bader charge is not an oxidation state: in a salt it's usually smaller, and in an alloy it also counts how the atoms share the space.", "Our own script averages the atoms' charges, and gives any maximum of the density on a bond between two like atoms of a non-metal or metalloid to those atoms.", "Electrons between the atoms, as in an electride, count as an atom's unless the density has a maximum there.", "The remaining notes are on the crystal's structure and ground state.", "r²SCAN puts the magnetic metals Cr, Fe and Co too low in energy beside many of their compounds, so one that has been made can seem unstable, most of all where that element is among its competing phases.", "r²SCAN can give a metal moments that are too large, or that the real one lacks, and can choose the wrong order."], "values": {"mean_charges_e": {"Mo": 0.22, "Fe": -0.22}, "charges_of_unlike_sites_e": {"Mo1": -0.05, "Mo2": 0.23, "Mo3": 0.36, "Mo4": 0.14, "Mo5": 0.19, "Mo6": 0.3, "Mo7": 0.22, "Fe1": -0.13, "Fe2": -0.23, "Fe3": -0.22}, "mean_basin_volumes_Å3": {"Mo": 15.3, "Fe": 11.7}}, "structure": {"cell": {"a": 4.808, "c": 52.518}, "sites": [["Mo", "3a", 0, 0, 0], ["Mo", "6c", 0, 0, 0.0847], ["Mo", "6c", 0, 0, 0.1749], ["Mo", "6c", 0, 0, 0.2264], ["Mo", "6c", 0, 0, 0.2726], ["Mo", "6c", 0, 0, 0.326], ["Mo", "6c", 0, 0, 0.4176], ["Fe", "3b", 0, 0, 0.5], ["Fe", "18h", 0.1645, 0.8355, 0.627], ["Fe", "18h", 0.1653, 0.8347, 0.129]], "relaxed_in": "r²SCAN", "starting_structure": "a guess, made by putting other elements into another crystal's structure, and relaxing or resizing it with learned potentials"}, "ground_state": {"method": "r²SCAN", "program": "our DFT code", "energy_above_hull_meV_per_atom": 144, "magnetic_order": "antiferromagnetic"}, "run_times": {"this_property": ["Our DFT code, r²SCAN single point with Bader charges (52 atoms, 169 k-points, spin-polarised): 6.5 min on 16 vCPUs (Intel Xeon)."]}}